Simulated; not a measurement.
{"formula": "LaRu3Si2", "space_group": "P6/mmm", "property": "electric field gradients and quadrupole couplings", "method": {"name": "r²SCAN", "program": "dft", "known_error": "In our tests on 74 crystals, 83 quadrupole couplings of various elements lay typically 10% from the measured ones, and within 25% four times in five, though small ones can be far off."}, "notes": ["The gradients are for atoms at rest. Vzz is the tensor's principal value of largest size. A coupling is the size of eQVzz/h, for the isotope's tabulated quadrupole moment Q (Stone, IAEA, INDC(NDS)-0833, 2021)."], "caution": "Some of these results are doubtful; see the notes after them.", "structure": {"cell": {"a": 5.937, "c": 3.277}, "sites": [["La", "1a", 0, 0, 0], ["Ru", "3g", 0.5, 0, 0.5], ["Si", "2c", "1/3", "2/3", 0]], "relaxed_in": "r²SCAN", "starting_structure": "a calculated one from the Alexandria database"}, "values": {"sites": {"La": {"Vzz_1e21_V_per_m2": 29.4, "asymmetry": 0.0, "Vzz_axis": "along c (towards a neighbouring La)", "isotope": "139La", "quadrupole_coupling_size_MHz": 147, "highest_NQR_line_MHz": 31.4}, "Ru": {"Vzz_1e21_V_per_m2": 7.48, "asymmetry": 0.82, "isotope": "101Ru", "quadrupole_coupling_size_MHz": 83.2, "highest_NQR_line_MHz": 22.7}, "Si": {"Vzz_1e21_V_per_m2": -0.05, "asymmetry": 0.0}}}, "ground_state": {"method": "r²SCAN", "program": "dft", "energy_above_hull_meV_per_atom": 94, "magnetic_order": "none"}, "notes_on_the_results": {"notes": ["At Ru and Si, a coarser mesh of k-points may change the gradient by up to a quarter, or by 0.04 × 10²¹ V/m² where it is small.", "Where the asymmetry is near 1, Vzz's sign and axis say little.", "The remaining notes are on the crystal's structure and ground state.", "The crystal's relaxation began in space group P6_3/mcm with 12 atoms in the primitive cell, and ended within 0.03 Å of the higher symmetry of space group P6/mmm."]}, "run_times": {"this_property": ["r²SCAN single point with electric field gradients, 2 runs (6 atoms): 23 s (2,299 k-points) and 40 s (4,900 k-points) on 4 vCPUs (Intel Xeon)."]}}